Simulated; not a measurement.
{"formula": "Mg2Ni2Ga", "space_group": "C2/c", "property": "relaxed structure and formation energy", "method": {"name": "r²SCAN", "program": "dft", "known_error": "On alloys and other crystals with few anions or none in our tests, it missed measured formation enthalpies by 0.05 eV per atom and volumes by 1.5% on average. Its competing phases and elements may have used one too. Put on one zero, their energies agreed within 0.13 meV per atom in nine of ten, but about one magnetic run in fifty ended in another state."}, "notes": ["A learned potential took the relaxation's first steps, and DFT finished it. No distortion of lower symmetry was looked for, except any that an order of spins or orbitals brings, so the crystal may be unstable against one.", "The hull is built from a list of measured and predicted phases of these elements, in the same method. Most of those were relaxed by a learned potential and then loosely by DFT, which in a few left the potential's cell as it was.", "In our tests the cohesive energies of 22 transition metals missed by 0.4 eV per atom on average, and a compound carries its elements' errors in proportion.", "The states at the Fermi level are averaged over about 0.1 eV.", "The formation energy is relative to hcp Mg, ferromagnetic fcc Ni and α-Ga.", "Our list of phases has no other structure of this formula, so none was compared."], "values": {"formation_energy_eV_per_atom": -0.275, "energy_above_hull_meV_per_atom": 52, "cohesive_energy_eV_per_atom": 3.39, "band_gap_eV": 0.0, "states_at_fermi_level_per_eV_per_atom": 0.33, "unenhanced_sommerfeld_coefficient_mJ_per_K2_per_mol_of_atoms": 0.77, "density_g_per_cm3": 5.19, "volume_Å3_per_atom": 15.09, "magnetic_order": "none", "dimensions_of_bonding": 3, "is_polar": false, "nearest_neighbours_Å": {"Ni–Ga": 2.32, "Mg–Ni": 2.7}, "neighbours": {"Mg": "6 Ni at 2.70 to 2.77 Å, 4 Ga at 2.97 to 3.06 Å and 5 Mg at 3.18 to 3.31 Å", "Ni": "2 Ga at 2.32 and 2.36 Å, 2 Ni at 2.35 and 2.73 Å and 6 Mg at 2.70 to 2.77 Å", "Ga": "4 Ni (2 at 2.32 and 2 at 2.36 Å) and 8 Mg at 2.97 to 3.06 Å [distorted icosahedron]"}, "shortest_distances_of_other_pairs_Å": {"Ga–Ga": 3.8}, "lowest_mixture_of_other_formulas": [{"formula": "Mg3Ni2Ga", "space_group": "Fd-3m", "share_of_atoms": 0.4, "formation_energy_eV_per_atom": -0.298}, {"formula": "Mg4Ni5Ga3", "space_group": "Amm2", "share_of_atoms": 0.4, "formation_energy_eV_per_atom": -0.355, "structure_is_from": "our own calculations"}, {"formula": "Mg2Ni3Ga", "space_group": "R-3m", "share_of_atoms": 0.2, "formation_energy_eV_per_atom": -0.326, "structure_is_from": "OQMD"}], "energy_above_that_mixture_meV_per_atom": 52}, "structure": {"cell": {"a": 8.821, "b": 5.04, "c": 6.996, "beta": 104.02}, "sites": [["Mg", "8f", 0.1518, 0.1366, 0.1503], ["Ni", "8f", 0.1327, 0.3602, 0.501], ["Ga", "4e", 0, 0.6479, 0.25]], "relaxed_in": "r²SCAN", "before_relaxation": {"source": "a calculated one from the Alexandria database", "space_group": "C2/c", "cell": {"a": 8.936, "b": 5.07, "c": 7.074, "beta": 104.02}, "sites": [["Mg", "8f", 0.1523, 0.1371, 0.1508], ["Ni", "8f", 0.1325, 0.36, 0.501], ["Ga", "4e", 0, 0.6509, 0.25]]}}, "notes_on_the_results": {"notes": ["The relaxed crystal is itself among the listed phases, one from Alexandria.", "No lower state came from starting with parallel spins."]}, "run_times": {"relaxation_and_ground_state": ["The learned potential PET-OMat, first guess at the structure, which DFT may not use (10 atoms): 9 s on 4 vCPUs (Intel Xeon).", "r²SCAN single point, 2 runs (10 atoms): 11 s (200 k-points, light settings) and 17 s (72 k-points, spin-polarised) on 4 vCPUs (AMD EPYC).", "r²SCAN single point, 3 runs (10 atoms): from 9 s (200 k-points, spin-polarised, light settings) to 12 s (600 k-points) on 16 vCPUs (AMD EPYC), summing to 31 s.", "r²SCAN relaxation (10 atoms, 240 k-points, 5 steps): 14 s on 16 vCPUs (AMD EPYC).", "r²SCAN single point with band energies (10 atoms, 300 k-points, bands at 447 k-points): 21 s on 16 vCPUs (AMD EPYC).", "Together these used 20 vCPU-minutes."]}}